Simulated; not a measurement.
{"formula": "Hf6NiGa2", "space_group": "P-62m", "property": "phonon-limited electrical resistivity", "method": {"name": "Harmonic phonons and their coupling to the electrons by linear response in PBEsol, with spin–orbit coupling, and then the Boltzmann equation, whose result our own script scales to the converged plasma energy", "program": "dft", "known_error": "In our tests on 16 heavy metals it gave 0.6 to 1.3 times the measured resistivities, and typically 0.85 times."}, "notes": ["The mesh of phonons stands for a supercell 13 Å wide. The electrons' smearing of 0.4 eV, with which the phonons were calculated, can hide a weak charge-density wave. For the sums over the Fermi surface, the phonons and their coupling were interpolated onto a much denser mesh.", "The resistivity that is given without an axis is the inverse of the conductivity's mean over directions, the mean free path is a mean too, and the plasma energy a root mean square.", "Spin fluctuations are left out, and if they are strong here they would add to the resistivity.", "In our tests on 19 superconductors, which were without spin–orbit coupling, λ in PBEsol missed the value inferred from experiment by a factor of 1.4 on average.", "It's in PBEsol since we don't run r²SCAN's linear response with spin–orbit coupling."], "caution": "Some of these results are doubtful; see the notes after them.", "values": {"resistivity_300K_microohm_cm": 86, "resistivity_by_axis_300K_microohm_cm": {"a": 200, "c": 40}, "resistivity_rise_300K_percent_per_K": 0.34, "resistivity_77K_microohm_cm": 19, "resistivity_of_8nm_wire_along_best_of_three_axes_300K_microohm_cm": 43, "current_weighted_mean_free_path_300K_nm": 1.7, "drude_lifetime_300K_fs": 4.0, "electronic_thermal_conductivity_by_wiedemann_franz_300K_W_per_m_K": 8.5, "plasma_energy_eV": 3.8, "plasma_energy_by_axis_eV": {"a": 2.0, "c": 5.9}, "root_mean_square_fermi_speed_1e6_m_per_s": 0.34, "states_of_both_spins_at_fermi_level_per_eV_per_atom": 0.9, "electron_phonon_coupling_lambda": 0.77, "transport_electron_phonon_coupling": 1.14, "phonon_energy_below_which_half_of_the_transport_coupling_lies_meV": 7.9, "phonon_energy_below_which_half_of_the_resistivity_at_77K_lies_meV": 7.1}, "structure": {"cell": {"a": 7.72, "c": 3.343}, "sites": [["Hf", "3f", 0.4018, 0, 0], ["Hf", "3g", 0.7475, 0, 0.5], ["Ni", "1a", 0, 0, 0], ["Ga", "2d", "1/3", "2/3", 0.5]], "relaxed_in": "r²SCAN", "starting_structure": "a calculated one from the Open Quantum Materials Database"}, "ground_state": {"method": "r²SCAN", "program": "dft", "energy_above_hull_meV_per_atom": 0, "magnetic_order": "none"}, "notes_on_the_results": {"notes": ["A separate calculation in r²SCAN, without spin–orbit coupling, found an imaginary harmonic phonon, of 2.5i meV. So the crystal may distort, or its softest phonons may depend much on the method or the meshes, and these values may be well off.", "The values aren't for the structure given, but for the one to which it relaxes again in PBEsol without spin–orbit coupling, where its volume is 2.5% smaller.", "In μΩ cm, the resistivity is 1207 times the transport coupling, λ_tr, over the square of the plasma energy in eV, times 0.99 for how fully 300 K excites the phonons, and times 0.92 for the rest: the current favours the states that scatter least, and the bands change within kT of the Fermi level. The rise with temperature and the value at 77 K are by Ziman's formula, which at 77 K lay 10 to 80% above the full Boltzmann equation in our tests.", "The mean free path is so short that a real crystal's resistivity would begin to saturate, below the value given. The wire is a square one along c, the best of three directions at right angles, whose walls scatter every electron diffusely. Wires in other directions may differ: in our two tests on cubic metals, they gave up to 7% more in NiAl, and about twice as much in ReO₃.", "The mean free path isn't scaled to the converged plasma energy, and its convergence with the mesh for the Fermi surface wasn't checked. With an eighth of the points on the mesh for the Fermi surface, the resistivity comes out 1% lower, and changes by up to 2% along single directions, and the wire's differs by 2%. The full mesh's density of states is within 3% of the converged one. The phonons' own mesh wasn't refined."]}, "run_times": {"this_property": ["PBEsol single point, 2 runs (9 atoms): 11 s (63 k-points) and 30 s (735 k-points) on 4 vCPUs (AMD EPYC).", "PBEsol relaxation (9 atoms, 275 k-points, 6 steps): 35 s on 4 vCPUs (AMD EPYC).", "PBEsol relaxation (9 atoms, 735 k-points, 4 steps): 16 s on 16 vCPUs (AMD EPYC).", "PBEsol+SOC DFPT electron–phonon coupling with its ground state, Boltzmann resistivity and Eliashberg equations (9 atoms, 432 k-points, 16-point q-mesh, 5,488-point fine k- and q-mesh): 65 min on 60 vCPUs (Intel Xeon).", "Together these used 66 vCPU-hours."]}}